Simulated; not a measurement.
{"formula": "CuScTe2", "space_group": "R3m", "property": "Seebeck coefficient against doping and temperature", "of": {"carriers": "holes"}, "method": {"name": "Boltzmann equation at a constant relaxation time, on HSE06's bands with spin–orbit coupling, as our own script fitted them to its levels and r²SCAN's", "program": "The DFT code and BoltzTraP2 26.3.1", "known_error": "In our tests on five undoped semimetals at 300 K, it had the wrong sign in two, and missed the measured coefficients by 8 to 79 μV/K, while it gave another, Fe₂VAl, a false gap of about 1 eV. In later tests with the DFT code on ScAs and WSi₂, whose bands overlap by over 1 eV, it had the right signs, and missed their small coefficients by up to 7 μV/K. In our tests on 16 doped crystals with gaps under 1 eV in r²SCAN, it missed 66 measured coefficients by 20 μV/K in the median, and nine in ten by under 70."}, "notes": ["BoltzTraP2 interpolated the bands from 387 k-points that symmetry leaves distinct, and misses further points near the edges by about 1 meV.", "The undoped values hang on the gap, and the coefficient above all on the assumption that electrons and holes have the same relaxation time. At 300 K they hold only for a perfect crystal, since a real one's defects can outnumber so few carriers.", "Each mass is that of one parabolic band with as many holes and the same conductivity or Seebeck coefficient. Those are of the holes alone, and count the undoped crystal's own among them.", "The values without an axis are for grains of all orientations side by side.", "While one sign of carrier conducts, the coefficient depends on how the relaxation time changes with energy, and not on its length. The second set of values has scattering in proportion to the density of states, which in doped crystals missed measurements by more, nearly always falling short, and sometimes had the wrong sign.", "The highest power factor is sought among the dopings of 10¹⁷ to 10²¹ per cm³ that give the coefficient the carriers' own sign, and leave the Fermi level within 0.5 eV of the gap.", "Doping only moves the Fermi level in the static crystal's bands, which is crude at 10²¹ per cm³. Phonon drag and polarons are left out, and whether the crystal can be so doped or so heated isn't calculated.", "The remaining notes are on the crystal's structure and ground state.", "r²SCAN+rVV10 puts Cu's and Ag's filled d levels too high, so such a compound's gap is typically 0.6 to 1.1 eV too narrow, and can close.", "With spin–orbit coupling a gap in r²SCAN+rVV10 is usually too narrow, so it needn't be nearer the real one than the gap without."], "caution": "Some of these results are doubtful; see the notes after them.", "structure": {"cell": {"a": 4.172, "c": 20.705}, "sites": [["Cu", "3a", 0, 0, 0], ["Sc", "3a", 0, 0, 0.135], ["Te", "3a", 0, 0, 0.3793], ["Te", "3a", 0, 0, 0.8772]], "relaxed_in": "r²SCAN+rVV10", "starting_structure": "a guess, made by putting other elements into another crystal's structure, and relaxing or resizing it with learned potentials"}, "values": {"net_doping_per_cm3": [1e+18, 1e+19, 1e+20, 1e+21], "seebeck_coefficient_microvolt_per_K": {"300 K": [364, 189, 62, null], "600 K": [231, 274, 115, null], "900 K": [71, 188, 156, null]}, "seebeck_coefficient_with_scattering_by_density_of_states_microvolt_per_K": {"300 K": [274, 115, 34, null], "600 K": [326, 206, 68, null], "900 K": [238, 222, 99, null]}, "seebeck_coefficient_by_axis_microvolt_per_K": {"a": {"300 K": [348, 175, 61, null], "600 K": [186, 263, 114, null], "900 K": [12, 152, 155, null]}, "c": {"300 K": [408, 220, 65, null], "600 K": [331, 293, 117, null], "900 K": [205, 256, 157, null]}}, "conductivity_over_relaxation_time_1e18_per_ohm_m_s": {"300 K": [0.1, 1.0, 9.0, null], "600 K": [0.2, 0.95, 8.6, null], "900 K": [1.1, 1.4, 8.1, null]}, "conductivity_over_relaxation_time_by_axis_1e18_per_ohm_m_s": {"a": {"300 K": [0.12, 1.0, 8.2, null], "600 K": [0.2, 0.93, 7.9, null], "900 K": [1.1, 1.4, 7.5, null]}, "c": {"300 K": [0.082, 0.93, 10, null], "600 K": [0.18, 1.0, 9.9, null], "900 K": [0.97, 1.5, 9.3, null]}}, "undoped_seebeck_coefficient_microvolt_per_K": {"300 K": 186, "600 K": 85, "900 K": 51}, "undoped_seebeck_coefficient_with_scattering_by_density_of_states_microvolt_per_K": {"300 K": 632, "600 K": 334, "900 K": 238}, "undoped_seebeck_coefficient_by_axis_microvolt_per_K": {"a": {"300 K": 145, "600 K": 23, "900 K": -10}, "c": {"300 K": 317, "600 K": 238, "900 K": 194}}, "undoped_conductivity_over_relaxation_time_1e18_per_ohm_m_s": {"300 K": 0.0011, "600 K": 0.16, "900 K": 1.0}, "undoped_conductivity_over_relaxation_time_by_axis_1e18_per_ohm_m_s": {"a": {"300 K": 0.0013, "600 K": 0.17, "900 K": 1.1}, "c": {"300 K": 0.00081, "600 K": 0.14, "900 K": 0.94}}, "undoped_carriers_of_each_sign_per_cm3": {"300 K": 7100000000000000.0, "600 K": 1.1e+18, "900 K": 7.8e+18}, "fermi_level_below_the_valence_band_top_eV": {"300 K": [-0.03, 0.04, 0.18, null], "600 K": [-0.11, -0.01, 0.17, null], "900 K": [-0.1, -0.06, 0.14, null]}, "conductivity_mass_in_electron_masses": {"300 K": [0.27, 0.28, 0.31, null], "600 K": [0.3, 0.3, 0.33, null], "900 K": [0.32, 0.33, 0.35, null]}, "seebeck_mass_in_electron_masses": {"300 K": [0.36, 0.4, 0.46, null], "600 K": [0.43, 0.44, 0.46, null], "900 K": [0.45, 0.46, 0.47, null]}, "highest_power_factor_over_relaxation_time_1e10_W_per_m_K2_s": {"300 K": 4.3, "600 K": 12, "900 K": 20}, "doping_at_that_power_factor_per_cm3": {"300 K": 3e+19, "600 K": 7e+19, "900 K": 1e+20}, "seebeck_coefficient_at_that_power_factor_microvolt_per_K": {"300 K": 116, "600 K": 139, "900 K": 135}, "gap_of_these_bands_eV": 0.4}, "ground_state": {"method": "r²SCAN+rVV10", "program": "dft", "energy_above_hull_meV_per_atom": 8, "magnetic_order": "none"}, "notes_on_the_results": {"notes": ["The bands are r²SCAN's, corrected by a fit to HSE06's own levels at 53 k-points. Near the edges the fit misses a point that is left out of it by about 5 meV, on average.", "The bands have a gap of 0.40 eV, against an overlap of 0.04 eV in r²SCAN with spin–orbit coupling.", "Within 0.3 eV of their top, the valence bands have maxima at Γ (one valley) and at Γ (one valley, in one spin–orbit branch, 0.06 eV lower). Where the coupling parts the spins, a valley that is named for a point may lie beside it.", "The undoped crystal's own electrons and holes change the coefficient by 10 μV/K or more up to 10¹⁸ per cm³ at 600 K and up to 10¹⁹ at 900 K, and the second set's often at heavier doping and lower temperature too. Those values hang on the gap, and on giving electrons and holes the same relaxation time.", "A null Seebeck coefficient at one doping is where the Fermi level would lie over 0.5 eV beyond the gap, which wasn't calculated.", "The remaining notes are on the crystal's structure and ground state.", "Spin–orbit coupling takes the ground state's density of states at the Fermi level from 0.00 to 0.05 per eV per atom."]}, "run_times": {"this_property": ["r²SCAN single point, 2 runs (4 atoms): 5 s (108 k-points) and 8 s (392 k-points) on 4 vCPUs (AMD EPYC).", "r²SCAN single point with band energies, 2 runs (4 atoms, 256 k-points): 9 s (bands at 20 k-points) and 14 s (bands at 150 k-points) on 4 vCPUs (AMD EPYC).", "r²SCAN+SOC single point with band energies, 6 runs (4 atoms, 196 k-points): from 13 s (bands at 4 k-points) to 22 s (bands at 48 k-points) on 4 vCPUs (AMD EPYC), summing to 97 s.", "r²SCAN+SOC single point with band energies, 3 runs (4 atoms, 196 k-points): from 12 s (bands at 124 k-points) to 14 s (bands at 170 k-points) on 16 vCPUs (AMD EPYC), summing to 38 s.", "Gaussian-process model of a hybrid's correction to the bands, 3 runs: 1 to 2 s each on 4 vCPUs (AMD EPYC), summing to 5 s.", "HSE06+SOC single point with band energies, 2 runs (4 atoms, 64 k-points, light settings): 71 s (bands at 19 k-points) and 85 s (bands at 24 k-points) on 16 vCPUs (AMD EPYC).", "BoltzTraP2, band interpolation and Boltzmann transport (4 atoms, 12 bands, 387 irreducible k-points): 22 s on 4 vCPUs (AMD EPYC).", "BoltzTraP2, band interpolation and search for valleys (4 atoms, 12 bands, 387 irreducible k-points): 17 s on 4 vCPUs (AMD EPYC).", "Together these used 64 vCPU-minutes."]}}